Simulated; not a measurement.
{"formula": "Rb2Pd3US6", "space_group": "Fmmm", "property": "infrared spectrum", "method": {"name": "r²SCAN+U (U = 1 eV on uranium), from the harmonic vibrations at Γ and the Born charges, with those charges from Berry phases, and with the electronic permittivity in PBEsol+U (U = 4 eV on uranium)", "program": "dft", "known_error": "In our tests of r²SCAN on 200 measured infrared and Raman lines of 41 crystals, half of the frequencies were within 1.6% and nine in ten within 7%, soft ones worst, but no intensity was compared with a measurement; none of those tests was on a magnet or was in r²SCAN+U."}, "notes": ["By symmetry, the optical modes are 10Ag + 8B1g + 9B2g + 9B3g, seen in Raman spectra alone; 10B1u + 9B2u + 9B3u, seen in infrared spectra alone; and 5Au, seen in neither.", "Only a few kinds of bond are examined in naming a mode's motion, so it may also stretch others.", "The lines are at their harmonic, transverse frequencies. Stability away from Γ wasn't calculated. Intensities are areas, averaged over directions and for a mole of the formula as it's written. A relative one has the largest as 100, and is null where symmetry forbids the line. Brackets give the direction of the field that is absorbed. Only the main shares of the kinetic energy are given.", "The values leave out spin–orbit coupling.", "The remaining notes are on the crystal's structure and ground state.", "A partly filled 5f shell has several states in r²SCAN, and a calculation can end in one that is up to 0.1 eV per atom above the lowest, with another gap and another ranking of the magnetic orders.", "The ground state's moments on uranium are the spins alone, without the orbital moments that spin–orbit coupling brings. The real moments on uranium, and their order, may be quite different, or they may vanish.", "r²SCAN puts the filled 5f levels of uranium too high and the empty ones too low, so the real gap may be much wider than r²SCAN's.", "r²SCAN can choose the wrong magnetic order, or give one to a crystal that really has none."], "caution": "Some of these results are doubtful; see the notes after them.", "structure": {"cell": {"a": 9.806, "b": 14.679, "c": 16.954}, "sites": [["Rb", "8f", 0.25, 0.25, 0.25], ["Rb", "8h", 0, 0.2022, 0], ["Pd", "8g", 0.3235, 0, 0], ["Pd", "16n", 0.1613, 0, 0.1582], ["U", "8i", 0, 0, 0.3326], ["S", "16m", 0, 0.109, 0.2006], ["S", "32p", 0.1922, 0.1099, 0.3992]], "relaxed_in": "r²SCAN", "starting_structure": "a measured one from the Crystallography Open Database"}, "values": {"infrared_active_lines": 28, "strongest_line_cm-1": 249, "its_intensity_km_per_mol": 469, "total_intensity_km_per_mol": 1764, "highest_polar_longitudinal_frequency_cm-1": 348, "lines": [{"frequency_cm-1": 32, "symmetry": "B2g", "relative_intensity": null, "raman_active": true, "kinetic_energy": "U 52%, Pd 33%"}, {"frequency_cm-1": 34, "symmetry": "Ag", "relative_intensity": null, "raman_active": true, "kinetic_energy": "Rb 44%, U 30%, Pd 18%"}, {"frequency_cm-1": 37, "symmetry": "B2u (∥ b)", "relative_intensity": 7, "raman_active": false, "kinetic_energy": "Rb 92%"}, {"frequency_cm-1": 37, "symmetry": "B3u (∥ a)", "relative_intensity": 6, "raman_active": false, "kinetic_energy": "Rb 92%"}, {"frequency_cm-1": 38, "symmetry": "Ag", "relative_intensity": null, "raman_active": true, "kinetic_energy": "Rb 56%, U 22%"}, {"frequency_cm-1": 45, "symmetry": "B1g", "relative_intensity": null, "raman_active": true, "kinetic_energy": "Rb 97%"}, {"frequency_cm-1": 45, "symmetry": "B3g", "relative_intensity": null, "raman_active": true, "kinetic_energy": "Rb 98%"}, {"frequency_cm-1": 48, "symmetry": "B1u (∥ c)", "relative_intensity": 9, "raman_active": false, "kinetic_energy": "Rb 89%"}, {"frequency_cm-1": 55, "symmetry": "B3g", "relative_intensity": null, "raman_active": true, "kinetic_energy": "U 58%, S 18%, Rb 17%"}, {"frequency_cm-1": 61, "symmetry": "B2g", "relative_intensity": null, "raman_active": true, "kinetic_energy": "Pd 59%, S 41%", "motion": "turns Pd₆S₁₂ groups"}, {"frequency_cm-1": 64, "symmetry": "B3g", "relative_intensity": null, "raman_active": true, "kinetic_energy": "Pd 41%, S 27%, U 19%"}, {"frequency_cm-1": 65, "symmetry": "B1g", "relative_intensity": null, "raman_active": true, "kinetic_energy": "Rb 54%, Pd 30%, S 16%"}, {"frequency_cm-1": 72, "symmetry": "B1u (∥ c)", "relative_intensity": 3, "raman_active": false, "kinetic_energy": "Rb 64%, U 28%"}, {"frequency_cm-1": 74, "symmetry": "B3u (∥ a)", "relative_intensity": 0, "raman_active": false, "kinetic_energy": "Rb 80%"}, {"frequency_cm-1": 80, "symmetry": "B2g", "relative_intensity": null, "raman_active": true, "kinetic_energy": "Rb 76%"}, {"frequency_cm-1": 85, "symmetry": "B2u (∥ b)", "relative_intensity": 0, "raman_active": false, "kinetic_energy": "U 58%, S 19%, Pd 17%"}, {"frequency_cm-1": 86, "symmetry": "B1g", "relative_intensity": null, "raman_active": true, "kinetic_energy": "Rb 42%, Pd 39%, S 19%"}, {"frequency_cm-1": 90, "symmetry": "B3g", "relative_intensity": null, "raman_active": true, "kinetic_energy": "Rb 72%, Pd 16%"}, {"frequency_cm-1": 91, "symmetry": "B3u (∥ a)", "relative_intensity": 2, "raman_active": false, "kinetic_energy": "Pd 94%", "motion": "bends Pd₆S₁₂ groups"}, {"frequency_cm-1": 94, "symmetry": "B2u (∥ b)", "relative_intensity": 13, "raman_active": false, "kinetic_energy": "Rb 73%, Pd 18%"}, {"frequency_cm-1": 98, "symmetry": "Ag", "relative_intensity": null, "raman_active": true, "kinetic_energy": "Pd 58%, U 37%", "motion": "bends Pd₆S₁₂ groups"}, {"frequency_cm-1": 100, "symmetry": "B3u (∥ a)", "relative_intensity": 39, "raman_active": false, "kinetic_energy": "U 42%, Pd 35%"}, {"frequency_cm-1": 104, "symmetry": "B2g", "relative_intensity": null, "raman_active": true, "kinetic_energy": "Pd 56%, U 25%, Rb 18%", "motion": "bends Pd₆S₁₂ groups"}, {"frequency_cm-1": 106, "symmetry": "Au", "relative_intensity": null, "raman_active": false, "kinetic_energy": "Pd 64%, S 36%", "motion": "bends Pd₆S₁₂ groups"}, {"frequency_cm-1": 107, "symmetry": "B1u (∥ c)", "relative_intensity": 30, "raman_active": false, "kinetic_energy": "U 34%, Pd 31%, Rb 25%"}, {"frequency_cm-1": 110, "symmetry": "B2u (∥ b)", "relative_intensity": 2, "raman_active": false, "kinetic_energy": "Pd 61%, S 30%", "motion": "bends Pd₆S₁₂ groups"}, {"frequency_cm-1": 115, "symmetry": "Ag", "relative_intensity": null, "raman_active": true, "kinetic_energy": "Pd 97%", "motion": "bends Pd₆S₁₂ groups"}, {"frequency_cm-1": 128, "symmetry": "B3u (∥ a)", "relative_intensity": 0, "raman_active": false, "kinetic_energy": "Pd 87%", "motion": "bends Pd₆S₁₂ groups"}, {"frequency_cm-1": 129, "symmetry": "B1u (∥ c)", "relative_intensity": 0, "raman_active": false, "kinetic_energy": "Pd 84%", "motion": "bends Pd₆S₁₂ groups"}, {"frequency_cm-1": 131, "symmetry": "B1g", "relative_intensity": null, "raman_active": true, "kinetic_energy": "Pd 64%, S 30%", "motion": "bends Pd₆S₁₂ groups"}, {"frequency_cm-1": 138, "symmetry": "Ag", "relative_intensity": null, "raman_active": true, "kinetic_energy": "Pd 59%, S 37%", "motion": "bends Pd₆S₁₂ groups"}, {"frequency_cm-1": 142, "symmetry": "B2g", "relative_intensity": null, "raman_active": true, "kinetic_energy": "Pd 54%, S 35%", "motion": "bends Pd₆S₁₂ groups"}, {"frequency_cm-1": 149, "symmetry": "B1u (∥ c)", "relative_intensity": 0, "raman_active": false, "kinetic_energy": "Pd 54%, S 46%", "motion": "bends Pd₆S₁₂ groups"}, {"frequency_cm-1": 201, "symmetry": "B2g", "relative_intensity": null, "raman_active": true, "kinetic_energy": "S 79%, Pd 17%", "motion": "bends Pd₆S₁₂ groups"}, {"frequency_cm-1": 203, "symmetry": "B3g", "relative_intensity": null, "raman_active": true, "kinetic_energy": "S 98%", "motion": "bends Pd₆S₁₂ groups"}, {"frequency_cm-1": 204, "symmetry": "B1g", "relative_intensity": null, "raman_active": true, "kinetic_energy": "S 97%", "motion": "bends Pd₆S₁₂ groups"}, {"frequency_cm-1": 207, "symmetry": "B2u (∥ b)", "relative_intensity": 0, "raman_active": false, "kinetic_energy": "S 85%", "motion": "bends Pd₆S₁₂ groups"}, {"frequency_cm-1": 208, "symmetry": "Ag", "relative_intensity": null, "raman_active": true, "kinetic_energy": "S 78%, Pd 18%", "motion": "bends Pd₆S₁₂ groups"}, {"frequency_cm-1": 215, "symmetry": "B2u (∥ b)", "relative_intensity": 0, "raman_active": false, "kinetic_energy": "S 96%", "motion": "bends Pd₆S₁₂ groups"}, {"frequency_cm-1": 217, "symmetry": "Au", "relative_intensity": null, "raman_active": false, "kinetic_energy": "S 99%", "motion": "bends Pd₆S₁₂ groups"}, {"frequency_cm-1": 234, "symmetry": "B3g", "relative_intensity": null, "raman_active": true, "kinetic_energy": "S 83%, U 16%", "motion": "bends Pd₆S₁₂ groups"}, {"frequency_cm-1": 246, "symmetry": "B1u (∥ c)", "relative_intensity": 90, "raman_active": false, "kinetic_energy": "S 87%", "motion": "bends Pd₆S₁₂ groups"}, {"frequency_cm-1": 249, "symmetry": "B3u (∥ a)", "relative_intensity": 100, "raman_active": false, "kinetic_energy": "S 85%", "motion": "bends Pd₆S₁₂ groups"}, {"frequency_cm-1": 251, "symmetry": "Au", "relative_intensity": null, "raman_active": false, "kinetic_energy": "S 99%", "motion": "stretches Pd–S antisymmetrically"}, {"frequency_cm-1": 265, "symmetry": "B3g", "relative_intensity": null, "raman_active": true, "kinetic_energy": "S 92%", "motion": "stretches Pd–S antisymmetrically"}, {"frequency_cm-1": 269, "symmetry": "B1g", "relative_intensity": null, "raman_active": true, "kinetic_energy": "S 94%", "motion": "stretches Pd–S antisymmetrically"}, {"frequency_cm-1": 271, "symmetry": "B1u (∥ c)", "relative_intensity": 0, "raman_active": false, "kinetic_energy": "S 71%, Pd 29%", "motion": "bends Pd₆S₁₂ groups"}, {"frequency_cm-1": 276, "symmetry": "Ag", "relative_intensity": null, "raman_active": true, "kinetic_energy": "S 97%", "motion": "bends Pd₆S₁₂ groups"}, {"frequency_cm-1": 278, "symmetry": "B2u (∥ b)", "relative_intensity": 0, "raman_active": false, "kinetic_energy": "S 88%", "motion": "stretches Pd–S antisymmetrically"}, {"frequency_cm-1": 283, "symmetry": "B1g", "relative_intensity": null, "raman_active": true, "kinetic_energy": "S 69%, Pd 31%", "motion": "stretches Pd–S antisymmetrically"}, {"frequency_cm-1": 286, "symmetry": "Au", "relative_intensity": null, "raman_active": false, "kinetic_energy": "S 74%, Pd 26%", "motion": "stretches Pd–S antisymmetrically"}, {"frequency_cm-1": 289, "symmetry": "B3u (∥ a)", "relative_intensity": 0, "raman_active": false, "kinetic_energy": "S 93%", "motion": "stretches Pd–S"}, {"frequency_cm-1": 289, "symmetry": "B2g", "relative_intensity": null, "raman_active": true, "kinetic_energy": "S 69%, Pd 31%", "motion": "stretches Pd–S antisymmetrically"}, {"frequency_cm-1": 292, "symmetry": "B1u (∥ c)", "relative_intensity": 20, "raman_active": false, "kinetic_energy": "S 78%, Pd 22%", "motion": "stretches Pd–S"}, {"frequency_cm-1": 295, "symmetry": "B3g", "relative_intensity": null, "raman_active": true, "kinetic_energy": "S 97%", "motion": "stretches Pd–S"}, {"frequency_cm-1": 298, "symmetry": "Ag", "relative_intensity": null, "raman_active": true, "kinetic_energy": "S 85%, Pd 15%", "motion": "stretches Pd–S"}, {"frequency_cm-1": 301, "symmetry": "B3u (∥ a)", "relative_intensity": 20, "raman_active": false, "kinetic_energy": "S 76%, Pd 24%", "motion": "stretches Pd–S"}, {"frequency_cm-1": 302, "symmetry": "B2g", "relative_intensity": null, "raman_active": true, "kinetic_energy": "S 83%, Pd 16%", "motion": "stretches Pd–S"}, {"frequency_cm-1": 302, "symmetry": "B2u (∥ b)", "relative_intensity": 0, "raman_active": false, "kinetic_energy": "S 77%, Pd 23%", "motion": "stretches Pd–S"}, {"frequency_cm-1": 303, "symmetry": "Au", "relative_intensity": null, "raman_active": false, "kinetic_energy": "S 93%", "motion": "stretches Pd–S"}, {"frequency_cm-1": 306, "symmetry": "B3u (∥ a)", "relative_intensity": 1, "raman_active": false, "kinetic_energy": "S 92%", "motion": "stretches Pd–S"}, {"frequency_cm-1": 312, "symmetry": "B1u (∥ c)", "relative_intensity": 4, "raman_active": false, "kinetic_energy": "S 86%", "motion": "stretches Pd–S"}, {"frequency_cm-1": 319, "symmetry": "B2g", "relative_intensity": null, "raman_active": true, "kinetic_energy": "S 73%, Pd 26%", "motion": "stretches Pd–S"}, {"frequency_cm-1": 320, "symmetry": "Ag", "relative_intensity": null, "raman_active": true, "kinetic_energy": "S 83%, Pd 15%", "motion": "stretches Pd–S"}, {"frequency_cm-1": 321, "symmetry": "B3g", "relative_intensity": null, "raman_active": true, "kinetic_energy": "S 75%, Pd 24%", "motion": "stretches Pd–S"}, {"frequency_cm-1": 326, "symmetry": "B1u (∥ c)", "relative_intensity": 1, "raman_active": false, "kinetic_energy": "S 81%, Pd 19%", "motion": "stretches Pd–S"}, {"frequency_cm-1": 326, "symmetry": "B1g", "relative_intensity": null, "raman_active": true, "kinetic_energy": "S 73%, Pd 26%", "motion": "stretches Pd–S"}, {"frequency_cm-1": 341, "symmetry": "B2u (∥ b)", "relative_intensity": 25, "raman_active": false, "kinetic_energy": "S 72%, Pd 25%", "motion": "stretches Pd–S"}, {"frequency_cm-1": 348, "symmetry": "Ag", "relative_intensity": null, "raman_active": true, "kinetic_energy": "S 100%", "motion": "stretches Pd–S symmetrically"}]}, "ground_state": {"method": "r²SCAN", "program": "dft", "energy_above_hull_meV_per_atom": 0, "magnetic_order": "ferromagnetic", "kind_of_order_is_decided_in_this_method": false}, "notes_on_the_results": {"notes": ["In r²SCAN the gap is under 0.3 eV, so the crystal was relaxed again in r²SCAN+U, with a U of 1 eV on uranium. These results are for that crystal, and the structure that is given is the one from which it began. The new cell is 0.3% larger, and its gap on the k-mesh is 0.81 eV. HSE06 gave no electronic permittivity. The response to a field didn't converge with the k-points of our usual mesh, and no finer one was run. So PBEsol stood in for HSE06, with a U of 4 eV on uranium. In our tests PBEsol+U's value was 8 to 34% above HSE06's in seven magnets, and 81% in one with a narrow gap, so it doesn't compare well with another crystal's in HSE06.", "The second strongest line, at 246 cm⁻¹, is 90% as strong as the strongest, so a small error could make them change places.", "The Born charges, as means over directions and each element's atoms, are 1.47 for Rb, 0.18 for Pd, 4.94 for U and −1.41 for S. A line's dipole needn't follow from the mean Born charges, since their principal values run from 1.15 to 1.98 for Rb, from −0.23 to 0.58 for Pd, from 0.95 to 7.00 for U and from −1.98 to −0.85 for S.", "The remaining notes are on the crystal's structure and ground state.", "The magnetic order is undecided, since the lowest states are too close to rank with confidence."]}, "run_times": {"this_property": ["r²SCAN+U single point, 4 runs (24 atoms, 16 k-points, spin-polarised): from 87 s to 1.9 min on 4 vCPUs (Intel Xeon), summing to 6.7 min.", "r²SCAN+U single point, 2 runs (24 atoms, spin-polarised): 70 s (128 k-points) and 1.7 min (72 k-points) on 16 vCPUs.", "r²SCAN+U search for the lowest filling of the orbitals, 2 runs (24 atoms, 4 k-points, spin-polarised, light settings): 32 to 40 s each on 4 vCPUs (Intel Xeon).", "r²SCAN+U relaxation (24 atoms, 32 k-points, spin-polarised, 5 steps): 3.5 min on 16 vCPUs (Intel Xeon).", "r²SCAN+U single point with band energies, 3 runs (24 atoms, 72 k-points, spin-polarised): from 61 s (bands at 10 k-points) to 5.0 min (bands at 48 k-points) on 16 vCPUs, summing to 8.4 min.", "r²SCAN+U finite-difference Γ-point phonons with their ground state (24 atoms, 45 k-points, spin-polarised): 81 min on 16 vCPUs (Intel Xeon).", "r²SCAN+U single point with Berry-phase polarisation, 26 runs (24 atoms, 5×5×5 k-mesh, spin-polarised): 3.8 to 35 min each on 16 vCPUs, summing to 7.0 h.", "HSE06 single point (24 atoms, 16 k-points, spin-polarised): 10 min on 16 vCPUs (Intel Xeon).", "HSE06 DFPT permittivity and Born charges with their ground state (24 atoms, 16 k-points, spin-polarised): 2.1 h on 32 vCPUs (Intel Xeon).", "PBEsol+U single point, 4 runs (24 atoms, 16 k-points, spin-polarised): from 63 s to 80 s on 4 vCPUs (Intel Xeon), summing to 4.5 min.", "PBEsol+U single point (24 atoms, 72 k-points, spin-polarised): 78 s on 16 vCPUs (Intel Xeon).", "PBEsol+U search for the lowest filling of the orbitals, 2 runs (24 atoms, 4 k-points, spin-polarised, light settings): 38 s to 2.6 min each on 4 vCPUs (Intel Xeon).", "PBEsol+U single point with band energies, 3 runs (24 atoms, 72 k-points, spin-polarised): from 40 s (bands at 49 k-points) to 75 s (bands at 44 k-points) on 16 vCPUs, summing to 2.9 min.", "PBEsol+U DFPT permittivity and Born charges with their ground state (24 atoms, 45 k-points, 192-point k-mesh for the field's response in a reduced basis, spin-polarised): 7.8 min on 32 vCPUs (AMD EPYC).", "Together these used 212 vCPU-hours."]}}